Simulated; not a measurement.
{"formula": "BaAl4O7", "space_group": "Pnma", "property": "point defect", "of": {"defect": "interstitial O"}, "method": {"name": "HSE06 supercell at one k-point, with the atoms held where r²SCAN left them after a search in PBEsol, and corrected for its size", "program": "VASP 6.6.1, with our DFT code for the band gap and the permittivities, and pydefect 0.10.1 for the correction", "known_error": "This sort of defect wasn't checked systematically, but donors' levels deeper than 0.1 eV were 0.3 eV from measured ones on average, and anion vacancies' 0.5 eV."}, "notes": ["Charges from +2 to −2 were calculated, in a supercell of 96 atoms whose images lie 9.8 Å apart. There, at one mean-value k-point, away from Γ, VASP relaxed 16 defect structures with PBEsol, and then, with r²SCAN, the best at each charge that the defect held. A relaxation stops, often at its first step in the second functional, once it is predicted to gain under 4 meV more in the first or 8 meV in the second, and that gain is counted. One that runs out of steps may have up to 50 meV left. The size correction (after Kumagai and Oba) uses a static permittivity of 8.6 to 16.8 by axis.", "Each charge's spin was chosen at a k-point that splits degenerate levels, and in PBEsol unless another came close there, so a higher one may be the true one. Only its likeliest places were calculated, so a lower one may have been missed. Only the nearest neighbours are listed, so longer bonds may be left out.", "The remaining notes are on the crystal's structure and ground state.", "The gap in r²SCAN is typically 20 to 30% too narrow, by our tests."], "caution": "Some of these results are doubtful; see the notes after them.", "values": {"host_band_gap_eV": 6.03, "stable_charges": [1, 0, -2], "further_charges_may_be_stable": true, "transition_levels": [{"charges": "+1/0", "above_valence_band_eV": 1.09, "below_conduction_band_eV": 4.95}, {"charges": "0/-2", "above_valence_band_eV": 2.71, "below_conduction_band_eV": 3.32}]}, "structure": {"cell": {"a": 10.264, "b": 12.891, "c": 4.898}, "sites": [["Ba", "4c", 0.1664, 0.25, 0.2266], ["Al", "8d", 0.0922, 0.6319, 0.2937], ["Al", "8d", 0.1569, 0.0016, 0.7997], ["O", "4c", 0.3384, 0.25, 0.7082], ["O", "8d", 0.0693, 0.1162, 0.8024], ["O", "8d", 0.1097, 0.6134, 0.6454], ["O", "8d", 0.1899, 0.5312, 0.1453]], "relaxed_in": "r²SCAN", "starting_structure": "a calculated one from the Materials Project"}, "ground_state": {"method": "r²SCAN", "program": "our DFT code", "energy_above_hull_meV_per_atom": 40, "magnetic_order": "none"}, "notes_on_the_results": {"notes": ["VASP then ran HSE06 on five of the defect's structures and on the perfect cell, with the atoms held. Those are the states that were stable in r²SCAN or might become so, and the hybrid hasn't tested any other charge. The valence-band top is the perfect cell's highest level, moved by r²SCAN's step from its k-point to the true top, and the gap of 6.0 eV is HSE06's by our DFT code.", "The study in r²SCAN has these doubts. At a charge of +2, but for the move of the valence-band top to HSE06's, holes are bound hardly more deeply than in the perfect crystal, if at all, and may lie on the host. So that charge isn't counted. Whether a charge more positive than +1 is stable isn't known, since that turns on an energy that this method can't give. The hybrid ran only on its structures, so a level beside a charge of +2 isn't settled here either.", "As the Fermi level rises through the gap, the defect's charge goes from +1 to 0, then −2. (+1/0) lies 1.09 eV above the valence-band top and 4.95 eV below the conduction-band bottom. (0/−2) lies 2.71 eV above the valence-band top and 3.32 eV below the conduction-band bottom. It takes more than one electron at once (negative U), and there the charge −1 lies 0.13 eV higher.", "Counting from the valence-band top, the study from r²SCAN's energies, in the same gap, has (+2/+1) at 0.14 eV; (+1/0) at 1.20 eV; (0/−1) at 2.60 eV; (−1/−2) at 2.73 eV. Not all of that study's levels are settled.", "At a charge of −2, it has 3 Al at 1.84 to 1.93 Å. At a charge of 0, it has 1 O at 1.51 Å and 1 Al at 1.77 Å. At a charge of +1, with one unpaired electron and 84% of the atoms' spin on two O, it has 1 O at 1.38 Å.", "At a charge of +1, HSE06 leaves a force of 1.9 eV/Å, net of any in the perfect cell, on an atom, so that state might gain up to some tenths of an eV by relaxing.", "In the study in r²SCAN, the last hole at a charge of +1 is bound hardly more deeply, if at all, than one that traps itself in the perfect crystal, which gains 1.15 eV with its self-interaction avoided. So it may belong or pass to the host, and that charge may not be stable. HSE06 often makes so wide a gap too narrow, by a few tenths of an eV or, in the widest, by over 2 eV, so levels may lie further from one edge or both than is given, and one just inside the true gap may be missed.", "The remaining notes are on the crystal's structure and ground state.", "The crystal's relaxation began in space group Pmc2_1 with 48 atoms in the primitive cell, and ended within 0.03 Å of the higher symmetry of space group Pnma.", "Another structure of this formula, one built by analogy with a form of SrAl₄O₇, in space group C2/c, lies 24 meV per atom below the crystal."]}, "run_times": {"this_property": ["Our DFT code, r²SCAN single point (48 atoms, 16 k-points): 42 s on 4 vCPUs (Intel Xeon).", "Our DFT code, r²SCAN single point (48 atoms, 72 k-points): 41 s on 16 vCPUs (Intel Xeon).", "Our DFT code, HSE06 single point with band energies (48 atoms, 8 k-points, bands at 1 k-point): 91 s on 32 vCPUs (AMD EPYC).", "Our DFT code, r²SCAN single point with band energies (48 atoms, 32 k-points, bands at 4 k-points): 15 s on 16 vCPUs (AMD EPYC).", "Our DFT code, r²SCAN DFPT Γ-point phonons, permittivity and Born charges with their ground state (48 atoms, 16 k-points, further k-points of its own for the field's response): 4.8 min on 16 vCPUs (Intel Xeon).", "pydefect, finite-size charge corrections, 19 runs: 2 to 3 s each on 4 vCPUs, summing to 47 s.", "Its runs, timed or not, include those on the perfect crystal, and the semilocal search for the defect's structures."]}}